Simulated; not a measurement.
{"formula": "HfNiZn11", "space_group": "C2/m", "property": "relaxed structure and formation energy", "method": {"name": "r²SCAN", "program": "dft", "known_error": "On alloys and other crystals with few anions or none in our tests, it missed measured formation enthalpies by 0.05 eV per atom and volumes by 1.5% on average. Its competing phases and elements may have used any of our builds. Put on one zero, their energies agreed within 0.13 meV per atom in nine of ten, but about one magnetic run in fifty ended in another state."}, "notes": ["A learned potential took the relaxation's first steps, and DFT finished it. No distortion of lower symmetry was looked for, except any that an order of spins or orbitals brings, so the crystal may be unstable against one.", "The values with spin–orbit coupling rest on a further run, with no atom moved. All the others leave it out.", "The hull is built from a list of measured and predicted phases of these elements, in the same method. Most of those were relaxed by a learned potential and then loosely by DFT, which in a few left the potential's cell as it was.", "In our tests the cohesive energies of 22 transition metals missed by 0.4 eV per atom on average, and a compound carries its elements' errors in proportion.", "The states at the Fermi level are averaged over about 0.1 eV.", "A label such as Zn1 counts that element's sites, in the structure's order.", "The formation energy is relative to hcp Hf, ferromagnetic fcc Ni and hcp Zn.", "Our list of phases has no other structure of this formula, so none was compared."], "structure": {"cell": {"a": 4.979, "b": 12.18, "c": 6.526, "beta": 112.21}, "sites": [["Hf", "2a", 0, 0, 0], ["Ni", "2c", 0, 0, 0.5], ["Zn", "2d", 0, 0.5, 0.5], ["Zn", "4e", 0.25, 0.25, 0], ["Zn", "8j", 0.1124, 0.3955, 0.2145], ["Zn", "8j", 0.1626, 0.1708, 0.3549]], "relaxed_in": "r²SCAN", "before_relaxation": {"source": "a calculated one from the Alexandria database", "space_group": "C2/m", "cell": {"a": 5.098, "b": 12.355, "c": 6.596, "beta": 112.39}, "sites": [["Hf", "2a", 0, 0, 0], ["Ni", "2c", 0, 0, 0.5], ["Zn", "2d", 0, 0.5, 0.5], ["Zn", "4e", 0.25, 0.25, 0], ["Zn", "8j", 0.1142, 0.3955, 0.214], ["Zn", "8j", 0.1621, 0.1704, 0.3539]]}}, "values": {"formation_energy_eV_per_atom": -0.162, "energy_above_hull_meV_per_atom": 13, "cohesive_energy_eV_per_atom": 2.25, "band_gap_eV": 0.0, "states_at_fermi_level_per_eV_per_atom": 0.27, "unenhanced_sommerfeld_coefficient_mJ_per_K2_per_mol_of_atoms": 0.63, "density_g_per_cm3": 8.67, "volume_Å3_per_atom": 14.09, "magnetic_order": "none", "formation_energy_with_spin_orbit_eV_per_atom": -0.161, "band_gap_with_spin_orbit_eV": 0.0, "states_at_fermi_level_with_spin_orbit_per_eV_per_atom": 0.27, "dimensions_of_bonding": 3, "is_polar": false, "nearest_neighbours_Å": {"Ni–Zn": 2.47, "Zn–Zn": 2.49, "Hf–Zn": 2.99}, "neighbours": {"Hf": "18 Zn at 2.99 to 3.29 Å and 2 Ni at 3.26 Å", "Ni": "10 Zn (4 at 2.47, 2 at 2.49 and 4 at 2.54 Å) and 2 Hf at 3.26 Å [icosahedron]", "Zn1": "8 Zn (4 at 2.49 and 4 at 2.62 Å), 2 Ni at 2.49 Å and 2 Hf at 3.27 Å [icosahedron]", "Zn2": "10 Zn at 2.49 to 2.69 Å and 2 Hf at 3.29 Å [icosahedron]", "Zn3": "1 Ni at 2.47 Å, 9 Zn at 2.49 to 2.87 Å and 2 Hf at 3.06 and 3.11 Å [distorted icosahedron]", "Zn4": "1 Ni at 2.54 Å, 12 Zn at 2.61 to 3.17 Å and 1 Hf at 2.99 Å"}, "lowest_mixture_of_other_formulas": [{"formula": "Ni2Zn11", "space_group": "I-43m", "share_of_atoms": 0.5, "formation_energy_eV_per_atom": -0.168, "structure_is_from": "the Materials Project"}, {"formula": "Hf5Zn39", "space_group": "C2/m", "share_of_atoms": 0.284, "formation_energy_eV_per_atom": -0.155, "structure_is_by_analogy": true}, {"formula": "Hf6Zn23", "space_group": "Fm-3m", "share_of_atoms": 0.216, "formation_energy_eV_per_atom": -0.219, "structure_is_from": "Alexandria"}], "energy_above_that_mixture_meV_per_atom": 13}, "notes_on_the_results": {"notes": ["The relaxed crystal is itself among the listed phases, one from Alexandria.", "No lower state came from starting with parallel or opposed spins."]}, "run_times": {"relaxation_and_ground_state": ["The learned potential PET-OMat, first guess at the structure, which DFT may not use (13 atoms): 10 s on 4 vCPUs (AMD EPYC).", "r²SCAN single point, 2 runs (13 atoms): 20 s (48 k-points, spin-polarised) and 23 s (192 k-points, light settings) on 4 vCPUs (AMD EPYC).", "r²SCAN single point, 8 runs: from 14 s (13 atoms, 192 k-points, spin-polarised, light settings) to 39 s (26 atoms, 96 k-points, spin-polarised, light settings) on 16 vCPUs (AMD EPYC), summing to 3.2 min.", "r²SCAN relaxation, 2 runs (13 atoms): 17 s (240 k-points, 5 steps) and 29 s (480 k-points, 4 steps) on 16 vCPUs (AMD EPYC).", "r²SCAN single point with band energies (13 atoms, 288 k-points, bands at 368 k-points): 23 s on 16 vCPUs (AMD EPYC).", "r²SCAN single point with density of states (13 atoms, 108 k-points, 864-point k-mesh for the density of states): 14 s on 16 vCPUs (AMD EPYC).", "r²SCAN+SOC single point with density of states (13 atoms, 108 k-points, 864-point k-mesh for the density of states): 58 s on 16 vCPUs (AMD EPYC).", "Together these used 93 vCPU-minutes."]}}